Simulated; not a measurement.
{"formula": "Na2CdGe2S6", "space_group": "Cc", "property": "spin–orbit splittings at the band edges", "method": {"name": "r²SCAN with spin–orbit coupling", "program": "dft", "known_error": "In our tests on 11 semiconductors with no atom heavier than tellurium, r²SCAN's split-off energies were typically 5% under the measured ones (in Carrier and Wei, arXiv:cond-mat/0403409), while its gaps are usually too narrow, and its spin splittings have had only one test against measurement (Sakano et al., arXiv:1205.3005)."}, "notes": ["The bands, and so the gap, were made self-consistent with spin–orbit coupling, with no atom moved.", "The remaining notes are on the crystal's structure and ground state.", "The gap in r²SCAN is typically 20 to 30% too narrow, by our tests."], "structure": {"cell": {"a": 7.338, "b": 12.692, "c": 11.657, "beta": 98.74}, "sites": [["Na", "4a", 0, 0.0091, 0], ["Na", "4a", 0.109, 0.3001, 0.6366], ["Cd", "4a", 0.1693, 0.2503, 0.2895], ["Ge", "4a", 0.0419, 0.6385, 0.512], ["Ge", "4a", 0.3565, 0.0234, 0.7637], ["S", "4a", 0.0962, 0.0553, 0.2746], ["S", "4a", 0.1125, 0.4327, 0.8468], ["S", "4a", 0.304, 0.3417, 0.1265], ["S", "4a", 0.3497, 0.1864, 0.8159], ["S", "4a", 0.3707, 0.2804, 0.485], ["S", "4a", 0.3908, -0.0012, 0.575]], "relaxed_in": "r²SCAN", "starting_structure": "a measured one from the Crystallography Open Database"}, "values": {"r²SCAN_gap_without_the_coupling_eV": 2.8, "r²SCAN_gap_with_the_coupling_eV": 2.8, "valence_top_at": "Γ", "conduction_bottom_at": "Γ", "valence_spin_splitting_meV": 0, "valence_spin_splitting_coefficient_α_eV_Å": "under 0.05", "conduction_spin_splitting_meV": 0, "conduction_spin_splitting_coefficient_α_eV_Å": "under 0.05"}, "ground_state": {"method": "r²SCAN", "program": "dft", "energy_above_hull_meV_per_atom": 0, "magnetic_order": "none"}, "notes_on_the_results": {"notes": ["Without the coupling, neither edge is a threefold level that lies clear of the other bands, so no split-off energy is given.", "Spins at the valence edge: the band's two branches lie within 1 meV of each other. Near Γ they have no splitting that is linear in k, or one with a coefficient under 0.05 eV Å. The fit gives about 0.029, which is too small to be resolved here.", "Spins at the conduction edge: the band's two branches lie within 1 meV of each other. Near Γ they have no splitting that is linear in k, or one with a coefficient under 0.05 eV Å. The fit gives about 0.010, which is too small to be resolved here."]}, "run_times": {"this_property": ["r²SCAN+SOC single point with band energies (22 atoms, 18 k-points, with a search for the band edges over many further k-points): 90 s on 16 vCPUs (AMD EPYC)."]}}